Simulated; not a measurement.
{"reaction": "ZnEt2 → ZnHEt + C2H4", "what": "β-Hydride elimination from Et in diethylzinc (DEZ), in the gas", "ligands": {"Et": "ethyl"}, "about": "Each species is calculated as one uncharged molecule in vacuum, in its lowest form found, whatever its form in a real solid, liquid or vapour. Molecules are chosen to fill series, and some have never been made.", "series": ["β-Hydride elimination from Et in MEt2, in the gas", "β-Hydride elimination from X in ZnX2, in the gas", "β-Hydride elimination from Et in ZnEtZ, in the gas"], "method": {"program": "The DFT code, in Gaussian basis sets, with all electrons and scalar relativity (X2C).", "structures": "Shapes, conformers and spins were searched with the learned potential OrbMol-v2. The lowest few of each spin were then relaxed in PBE0-D3(BJ), which also gave the harmonic vibrations. That used x2c-TZVPPall on C and H, and the energies' basis on other atoms.", "energies": "Single points on those structures, each with a search for lower electronic states, in x2c-TZVPPall (quadruple zeta from K on) with added diffuse functions, and with no counterpoise correction. Open shells are unrestricted, and so is a singlet where that lowers it. Each species has the spin that is lowest in ωB97M-V, which is the main method. ωB97M(2) is a double hybrid.", "CCSD(T)": "On restricted Hartree–Fock orbitals, in x2c-TZVPPall, plus MP2's change on going to x2c-QZVPPall with added diffuse functions. Hf to Hg instead have cc-pwCVTZ-PP and cc-pwCVQZ-PP, with core potentials. The valence is correlated, with any shells just under it, and the rest is frozen. It isn't extrapolated to a complete basis.", "thermal_terms": "An ideal gas at 1 bar, of rigid rotors with PBE0-D3(BJ)'s unscaled harmonic vibrations. The entropy of modes under about 100 cm⁻¹ is damped by Grimme's formula. Only one conformer counts, so entropies and free energies of floppy molecules are rough. All the methods share these terms, and the spin–orbit shift.", "charges_and_bond_orders": "Intrinsic charges and spin populations come from the DFT code's own form of intrinsic atomic orbitals, and bond orders are Wiberg–Mayer indices in similar orbitals.", "spin_orbit_coupling": "Only degenerate radicals' first-order lowering is counted, from their PBE0 orbitals, or for a free atom from the DFT code's built-in PBE atom."}, "check_against_measurements": "This kind of step is unchecked, as the check had no such case. On 16 measured enthalpies of reductive elimination (of H2, CH4, SiH4 or a halogen, mostly from groups 13 and 14), ωB97M-V is off by a mean of 11 kJ/mol (3.7%), and passes the marks that were set beforehand.", "check_of_the_search": "Of 139 random reactions that were searched again, with 2.5 times the effort and other random starts, 0 of 263 species and 2 of 32 saddles came out over 4 kJ/mol lower. The largest fall in a barrier was 41 kJ/mol (13%). The reaction enthalpies moved by a mean of 0.1 kJ/mol (0.04%). That leaves out 1 whose repeat hadn't ended.", "products_less_reactants": {"enthalpy_at_298_K_kJ_per_mol": {"ωB97M-V": 99.5, "PBE0-D3(BJ)": 115.1, "r²SCAN-D4": 107.8, "ωB97M(2)": 104.6, "CCSD(T)": 105.9}, "agreement": "The 5 values agree on its sign. They span 16 kJ/mol, or 16% of ωB97M-V's.", "its_parts_kJ_per_mol": {"ωB97M-V electronic energy": 116.3, "spin–orbit shift": 0.0, "PBE0-D3(BJ) zero-point energy": -18.2, "heating to 298 K": 1.4}, "PBE0-D3(BJ)_entropy_at_298_K_J_per_mol_K": 139, "ωB97M-V_Gibbs_energy_at_1_bar_kJ_per_mol": {"298 K": 58, "500 K": 28, "700 K": -3}, "D3(BJ)_dispersion's_part_of_PBE0's_value_kJ_per_mol": 6.1}, "barrier": {"path": "One step, in the reactant's spin, in which a hydrogen moves from the ligand's β carbon to the centre, through a four-membered ring. No other mechanism was searched, and one may be faster.", "search": "It's the lowest found in 24 tries with the learned potential OrbMol-v2, refined in PBE0-D3(BJ). Only the potential's own saddle, which lies close by, was followed downhill to both sides.", "check_against_measurements": "This reaction counts as unchecked, as the check had too few cases like it. A check on 9 measured activation energies (of β-hydride elimination from alkyls of B, Al and Ga, and of the decay of SiH4, Si2H6 and GeH4) missed its marks, as only 5 gave a saddle in PBE0. With ωB97M-V added for such saddles, 9 of the same cases give one, and ωB97M-V is off by a mean of 10 kJ/mol (6.3%), and most on Si2H6, whose saddle lies under its products. Its changes between like molecules are 83% off, and too few are clear for a verdict.", "from_the_separate_reactants_to_the_saddle_without_tunnelling": {"enthalpy_at_298_K_kJ_per_mol": {"ωB97M-V": 188.2, "PBE0-D3(BJ)": 184.2, "r²SCAN-D4": 169.8, "ωB97M(2)": 190.3, "CCSD(T)": 187.6}, "agreement": "The 5 values agree on its sign. They span 21 kJ/mol, or 11% of ωB97M-V's.", "its_parts_kJ_per_mol": {"ωB97M-V electronic energy": 203.7, "spin–orbit shift": 0.0, "PBE0-D3(BJ) zero-point energy": -14.2, "heating to 298 K": -1.3}, "PBE0-D3(BJ)_entropy_at_298_K_J_per_mol_K": -16, "ωB97M-V_Gibbs_energy_at_1_bar_kJ_per_mol": {"298 K": 193, "500 K": 196, "700 K": 199}, "D3(BJ)_dispersion's_part_of_PBE0's_value_kJ_per_mol": -1.3}, "saddle_in_PBE0-D3(BJ)": {"imaginary_wavenumber_cm⁻¹": 773, "breaking": [{"bond": "C–H", "length_Å": 1.673, "order": 0.43}, {"bond": "Zn–C", "length_Å": 2.101, "order": 0.19}], "forming": [{"bond": "Zn–H", "length_Å": 1.663, "order": 0.16}], "moving_hydrogen's_intrinsic_charge_e": -0.39, "centre's_intrinsic_charge_e": 1.32, "atoms_Å": "Zn 0.000 0.000 0.000; C 0.171 0.488 -2.902; C 0.580 1.029 -1.539; H 0.532 1.125 -3.716; H 0.568 -0.515 -3.075; H -0.914 0.419 -3.001; H 0.197 2.044 -1.396; H 1.669 1.116 -1.468; C -0.584 -1.061 1.793; C 0.215 0.069 2.089; H -0.925 -1.369 0.185; H -0.160 -2.054 1.870; H -1.649 -1.032 1.989; H -0.257 0.970 2.458; H 1.259 -0.069 2.336"}}, "rates": {"method": "Transition-state theory for this one path, with no tunnelling or recrossing. It's capped where the step or its reverse would outrun the collisions of hard spheres 5 Å across. It's the forward rate alone, in the high-pressure limit, so a small molecule at a reactor's pressure can be far slower, and a surface far faster. The rates aren't checked against measurements, and an error of 10 kJ/mol changes one 8-fold at 300 °C. The methods share their entropies, whose error can be tenfold too, and isn't in the spread.", "200 °C": {"log10_of_the_rate_per_s": {"ωB97M-V": -8.6, "PBE0-D3(BJ)": -8.2, "r²SCAN-D4": -6.6, "ωB97M(2)": -8.8, "CCSD(T)": -8.5}, "spread_across_methods_in_powers_of_ten": 2.3, "in_ωB97M-V": {"set_by": "the saddle", "ΔH_kJ_per_mol": 188, "log10_of_the_prefactor_of_exp(−ΔH/RT)_per_s": 12.2}}, "300 °C": {"log10_of_the_rate_per_s": {"ωB97M-V": -4.9, "PBE0-D3(BJ)": -4.5, "r²SCAN-D4": -3.2, "ωB97M(2)": -5.1, "CCSD(T)": -4.8}, "spread_across_methods_in_powers_of_ten": 1.9, "in_ωB97M-V": {"set_by": "the saddle", "ΔH_kJ_per_mol": 188, "log10_of_the_prefactor_of_exp(−ΔH/RT)_per_s": 12.3}}, "400 °C": {"log10_of_the_rate_per_s": {"ωB97M-V": -2.2, "PBE0-D3(BJ)": -1.9, "r²SCAN-D4": -0.8, "ωB97M(2)": -2.4, "CCSD(T)": -2.2}, "spread_across_methods_in_powers_of_ten": 1.6, "in_ωB97M-V": {"set_by": "the saddle", "ΔH_kJ_per_mol": 188, "log10_of_the_prefactor_of_exp(−ΔH/RT)_per_s": 12.4}}}, "species": [{"species": "ZnEt2", "name": "diethylzinc (DEZ)", "formula": "C4H10Zn", "spin": "singlet", "starts_relaxed": {"by the learned potential": 32, "by DFT, until clearly higher": 2}, "in_PBE0-D3(BJ)": {"bonds_to_the_centre": [{"ligand": "Et", "count": 2, "distances_Å": {"Zn–C": 1.941}, "bond_order": 0.54, "relaxed_force_constant_N_per_m": 216, "ligand's_intrinsic_charge_e": -0.57}], "angles_degrees": {"C–Zn–C": [179]}, "centre's_charge_e": {"intrinsic": 1.14, "Bader": 0.8}, "dipole_moment_D": 0.19, "highest_filled_level_eV": -6.54, "orbital_gap_eV": 6.18, "zero_point_energy_kJ_per_mol": 337.9, "entropy_at_298_K_J_per_mol_K": 377, "strongest_harmonic_infrared_bands_[cm⁻¹,km/mol]": [[576, 42], [637, 30], [3025, 164], [3084, 71], [3103, 85]], "atoms_Å": "Zn 0.000 0.000 0.000; C -0.057 -0.096 -2.931; C 0.087 0.854 -1.741; H -0.003 0.433 -3.888; H 0.727 -0.857 -2.943; H -1.013 -0.626 -2.916; H -0.689 1.626 -1.784; H 1.038 1.394 -1.808; C -1.222 -1.904 1.866; C -0.102 -0.873 1.731; H -1.123 -2.713 1.138; H -1.236 -2.369 2.857; H -2.208 -1.458 1.711; H -0.213 -0.099 2.498; H 0.866 -1.345 1.932"}}, {"species": "ZnHEt", "name": "ethylhydridozinc", "formula": "C2H6Zn", "spin": "singlet", "starts_relaxed": {"by the learned potential": 24, "by DFT, until clearly higher": 1}, "in_PBE0-D3(BJ)": {"bonds_to_the_centre": [{"ligand": "H", "count": 1, "distances_Å": {"Zn–H": 1.529}, "bond_order": 0.54, "relaxed_force_constant_N_per_m": 216, "ligand's_intrinsic_charge_e": -0.52}, {"ligand": "Et", "count": 1, "distances_Å": {"Zn–C": 1.939}, "bond_order": 0.51, "relaxed_force_constant_N_per_m": 220, "ligand's_intrinsic_charge_e": -0.57}], "angles_degrees": {"C–Zn–H": [180]}, "centre's_charge_e": {"intrinsic": 1.08, "Bader": 0.76}, "dipole_moment_D": 0.6, "highest_filled_level_eV": -7.08, "orbital_gap_eV": 6.6, "zero_point_energy_kJ_per_mol": 185.5, "entropy_at_298_K_J_per_mol_K": 297, "strongest_harmonic_infrared_bands_[cm⁻¹,km/mol]": [[472, 50], [646, 55], [1926, 260], [3028, 72], [3106, 40]], "atoms_Å": "Zn 0.000 0.000 0.000; H -0.446 -0.540 -1.359; C 0.529 -0.326 2.872; C 0.563 0.684 1.725; H -0.475 -0.725 3.036; H 1.184 -1.180 2.685; H 0.851 0.121 3.818; H 1.575 1.088 1.614; H -0.069 1.546 1.967"}}, {"species": "C2H4", "name": "ethylene", "formula": "C2H4", "smiles": "C=C", "spin": "singlet"}], "run_times": ["search over shapes, conformers and spins, with the learned potential OrbMol-v2, 3 runs (6 to 15 atoms): 14 to 54 s each on 4 vCPUs (AMD EPYC).", "PBE0-D3(BJ) relaxations and vibrations, in the DFT code, 3 runs (6 to 15 atoms): 10 to 100 s each on 4 vCPUs (AMD EPYC).", "single points in four functionals, with PBE0's charges and bond orders, in the DFT code, 4 runs (6 to 15 atoms): 17 to 84 s each on 4 vCPUs (AMD EPYC).", "CCSD(T) in a triple-zeta basis, and MP2 in a quadruple-zeta one, in the DFT code, 2 runs (15 atoms): 62 to 69 s each on 16 vCPUs (AMD EPYC).", "CCSD(T) in a triple-zeta basis, and MP2 in a quadruple-zeta one, in the DFT code (9 atoms): 20 s on 8 vCPUs (AMD EPYC).", "CCSD(T) in a triple-zeta basis, and MP2 in a quadruple-zeta one, in the DFT code (6 atoms): 5 s on 4 vCPUs (AMD EPYC).", "search for the saddle point, with the learned potential OrbMol-v2 (15 atoms): 183 s on 4 vCPUs (AMD EPYC).", "PBE0-D3(BJ) saddle search and vibrations, in the DFT code (15 atoms): 47 s on 4 vCPUs (AMD EPYC)."]}